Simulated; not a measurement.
{"formula": "PaPu2Zn6", "space_group": "R-3m", "property": "magnetic ground state among collinear orders", "method": {"name": "r²SCAN", "program": "dft", "known_error": "On compounds of Ce, Yb and the actinides in our tests, it told rightly whether a magnet has a net moment or is an antiferromagnet in 29 of 41, and gave moments to 30 of 43 that have no magnetic order."}, "notes": ["The moments are spins alone, and a site's is that within a sphere whose radius is about 0.4 of its atom's shortest bond.", "The values with spin–orbit coupling rest on a further run, with no atom moved and the spins started along c. All the others leave it out. A small change in an actinide's spin doesn't show that the coupling matters little.", "The polarisation is averaged over about 0.1 eV.", "Few compounds of Pa have been made, so a missing competing phase is likelier than usual.", "A partly filled 5f shell has several states in r²SCAN, and a calculation can end in one that is up to 0.1 eV per atom above the lowest, with another gap and another ranking of the magnetic orders. In our tests, r²SCAN's volumes for metals with moments on uranium, plutonium or americium ran from 6% too small to 15% too large.", "The moments on protactinium and plutonium are the spins alone, without the orbital moment, which opposes the spin and is usually as large or larger. The real moments on protactinium and plutonium, and their order, may be quite different, and in many such metals they vanish. With five 5f electrons plutonium's real moment is about 1 μB at most, and with six it is zero, so a larger spin here doesn't mean a larger real moment.", "The fillings of the 5f orbitals in these states weren't compared, so some of the difference between them may not be a coupling of the spins.", "DFT can miss strong correlation in the 5f bands of protactinium and plutonium, so the real states at the Fermi level may be quite different.", "r²SCAN can give a metal moments that are too large, or that the real one lacks, and can choose the wrong order."], "caution": "Some of these results are doubtful; see the notes after them.", "values": {"magnetic_order": "ferromagnetic", "kind_of_order_is_decided_in_this_method": true, "net_moment_μB_per_formula_unit": 12.41, "magnetisation_T": 0.87, "site_moments_μB": {"Pa": 0.84, "Pu": 4.97}, "spin_polarisation_at_fermi_level_percent": 9, "with_spin_orbit": {"sizes_of_spin_moments_μB": {"Pa": 0.78, "Pu": 4.76}, "net_spin_moment_μB_per_formula_unit": 11.92}, "without_it_on_the_same_k_points": {"sizes_of_spin_moments_μB": {"Pa": 0.82, "Pu": 4.97}, "net_spin_moment_μB_per_formula_unit": 12.38}, "list_of_orders": [{"order": "parallel spins", "energy_meV_per_magnetic_atom": 0}, {"order": "spins opposed in none of the Pu–Pu pairs at 3.06 Å, 1/3 at 4.70 Å and 1/3 at 5.45 Å", "energy_meV_per_magnetic_atom": 8.9}, {"order": "spins opposed in none of the Pu–Pu pairs at 3.06 Å, 2/3 at 4.70 Å and 2/3 at 5.45 Å", "energy_meV_per_magnetic_atom": 21}, {"order": "spins opposed in none of the Pu–Pu pairs at 3.06 Å, 1/3 at 4.70 Å and 2/3 at 5.45 Å", "energy_meV_per_magnetic_atom": 104}, {"order": "spins opposed in all of the Pu–Pu pairs at 3.06 Å, 2/3 at 4.70 Å and 1/3 at 5.45 Å", "energy_meV_per_magnetic_atom": 175}]}, "structure": {"cell": {"a": 8.141, "c": 8.727}, "sites": [["Pa", "3a", 0, 0, 0], ["Pu", "6c", 0, 0, 0.3249], ["Zn", "18g", 0.3303, 0, 0.5]], "relaxed_in": "r²SCAN", "starting_structure": "a calculated one from the Alexandria database"}, "ground_state": {"method": "r²SCAN", "program": "dft", "energy_above_hull_meV_per_atom": 0}, "notes_on_the_results": {"notes": ["By their coarse meshes of k-points, the list's energies can be several meV off.", "This is the lowest state found from nine collinear starts. The list's distances and energies, per Pa or Pu atom, are from rougher runs with fewer k-points, on the structure relaxed from parallel spins. With the two compared states relaxed and with the full k-points, the best other state of short period (spins opposed in none of the pairs at 3.06 Å, 2/3 at 4.70 Å and 2/3 at 5.45 Å) lies 24 meV per Pa or Pu atom higher. An order that turns over less often, as with two layers up and two down, or unevenly, as with one spin in four, lies closer to parallel spins, at +9.4 meV per Pa or Pu atom with the full k-points, but isn't counted as the best other state. The list leaves out further states, from +125 up.", "Spin–orbit coupling takes the ground state's density of states at the Fermi level from 0.41 to 0.49 per eV per atom."]}}